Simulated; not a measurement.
{"material": "amorphous Si₆₁Al₃₀Ge₉ oxide", "nominal_atomic_percent": {"Al": 10.53, "Ge": 3.16, "O": 64.91, "Si": 21.4}, "how_its_cells_were_made": "The learned potential PET-MAD-S 1.6 cooled 6 melts of about 99 atoms (starting temperature 3900 to 4300 K) at 85 to 95 K/ps, with its pressure corrected to DFT's, to 45% of their starting temperature, and then to 300 K in a few ps. VASP, in r²SCAN+rVV10 without spin, then relaxed each glass's atoms and volume at 0 K. Springs kept the hot anions from pairing. So fast a quench leaves more disorder than a real glass has, and the composition may really crystallise or unmix.", "cell": "Number 3 of 6. One cell's values scatter about the glass's.", "atoms_in_the_cell": {"Al": 10, "Ge": 3, "O": 63, "Si": 21}, "structure": {"method": "A learned potential's quench, last relaxed in r²SCAN+rVV10 by our DFT code.", "cubic_cell_side_angstrom": 10.813, "positions_angstrom": {"Al": [[0.08, 8.0, 6.99], [9.01, 6.37, 0.96], [8.28, 0.51, 2.53], [0.04, 0.58, 0.3], [6.74, 6.98, 9.6], [2.98, 8.83, 0.01], [8.58, 3.15, 0.74], [1.74, 8.3, 4.16], [4.5, 5.16, 4.98], [2.83, 10.63, 2.52]], "Ge": [[8.48, 3.54, 3.71], [6.36, 7.86, 4.79], [8.08, 9.97, 10.38]], "O": [[10.14, 3.79, 3.32], [1.42, 9.99, 3.66], [5.68, 2.59, 3.7], [4.8, 6.83, 1.97], [7.61, 10.54, 1.1], [10.45, 4.76, 8.99], [8.04, 0.37, 9.13], [5.66, 8.83, 6.18], [9.63, 0.05, 4.09], [7.82, 5.17, 3.7], [3.94, 10.08, 10.1], [3.08, 4.98, 0.56], [4.17, 0.45, 3.33], [7.45, 8.56, 9.72], [1.28, 8.76, 0.32], [3.59, 5.0, 8.81], [7.35, 2.77, 10.37], [8.06, 7.68, 4.74], [1.53, 5.24, 7.25], [6.05, 4.46, 1.8], [3.47, 8.09, 4.08], [9.19, 4.7, 0.89], [8.15, 2.42, 2.36], [0.86, 1.81, 3.93], [1.26, 2.76, 8.16], [4.04, 2.75, 1.6], [9.86, 1.1, 6.45], [9.64, 1.95, 10.54], [9.75, 6.82, 7.52], [7.78, 10.35, 6.17], [3.57, 6.83, 6.79], [1.48, 0.57, 1.7], [5.66, 10.7, 8.03], [1.16, 6.94, 3.24], [0.65, 8.5, 8.57], [10.32, 3.72, 6.53], [8.21, 2.81, 5.27], [9.29, 7.1, 2.5], [1.17, 7.36, 5.64], [5.84, 8.68, 3.35], [1.53, 3.49, 2.01], [3.56, 9.15, 1.74], [5.58, 7.37, 8.34], [9.99, 5.99, 4.84], [1.42, 4.58, 4.49], [1.06, 0.57, 9.71], [9.99, 7.09, 10.3], [4.06, 4.6, 3.46], [3.28, 7.31, 10.1], [8.45, 2.65, 7.98], [9.92, 9.78, 10.51], [5.39, 5.86, 10.46], [10.01, 0.55, 1.91], [3.27, 1.09, 8.34], [2.43, 2.63, 10.42], [10.26, 9.33, 6.11], [7.26, 6.74, 0.82], [5.42, 0.68, 5.6], [5.7, 6.33, 5.14], [3.87, 4.33, 6.3], [7.97, 5.83, 9.2], [6.93, 0.32, 3.58], [3.61, 9.27, 7.65]], "Si": [[9.2, 2.57, 6.55], [5.93, 5.94, 1.21], [0.49, 4.1, 7.77], [4.41, 8.17, 2.78], [8.33, 1.93, 9.42], [9.5, 6.08, 8.9], [8.8, 6.5, 3.88], [3.14, 5.33, 7.31], [5.55, 0.96, 3.98], [0.86, 3.39, 3.48], [2.0, 1.73, 9.16], [9.36, 10.56, 5.72], [4.96, 3.57, 2.64], [4.1, 10.54, 8.58], [3.75, 5.82, 10.17], [2.73, 3.44, 0.94], [0.12, 8.53, 10.06], [4.56, 8.0, 7.34], [0.33, 0.44, 3.14], [0.75, 6.08, 4.54], [6.22, 10.47, 6.53]]}}, "density": {"method": "The volume that VASP's r²SCAN+rVV10 gave after the learned potential's quench.", "known_error": "It was 4% from the measured density (root mean square) in 45 oxide glasses and dense films.", "g_per_cm3": 2.74}, "thermal_conductivity": {"method": "Calculated by the harmonic theory of Allen and Feldman, in r²SCAN+rVV10 without spin, by our plane-wave PAW DFT code. That relaxed the cell's atoms again at its volume, to 0.003 eV/Å, and found its force constants by perturbation theory, at 500 eV and Γ. They were interpolated to 4×4×4 wavevectors, with the long-ranged forces of the Born charges. A mode's diffusivity sums its couplings to the others by the heat flux, and we gave that sum's delta function a Gaussian's standard deviation of 1.5 meV, which is four spacings of the lower half of the modes. The modes have Bose–Einstein statistics, and the structure is frozen at every temperature. Anharmonicity, the long free paths of sound waves, any electrons' heat and a film's interfaces are left out.", "known_error": "It usually reads low, and it failed its check on films. For about 55 bulk oxide glasses at room temperature, it gave a median 0.8 of the measured value, and 0.65 to 1.1 for eight in ten. About a quarter of those were measured as diffusivities, which we multiplied by our own heat capacities. For 19 oxide and nitride films the median was 0.8 too, but that range was 0.5 to 1.6, and it predicted the changes between one laboratory's films no better than assuming none. In–Zn and In–Ga–Zn oxides read 0.45 to 0.75, and no oxide of Hf or Zr could be checked. Other temperatures are nearly unchecked, and the cold values can be much lower still, as Si₃N₄'s was at 100 K.", "at_300_k_w_per_m_k": 0.938, "along_x_y_and_z_at_300_k_w_per_m_k": [0.92, 0.928, 0.965], "by_temperature_w_per_m_k": {"100 K": 0.452, "150 K": 0.64, "200 K": 0.771, "250 K": 0.866, "300 K": 0.938, "400 K": 1.04, "500 K": 1.1, "600 K": 1.14}}, "dielectric_response": {"method": "Perturbation theory in r²SCAN+rVV10 by our DFT code, on a shifted 2×2×2 mesh, with the ions' part from the harmonic modes at Γ. One soft mode can dominate that part in a cell.", "known_error": "These weren't themselves checked against measurements. In 356 oxide cells both constants were a median 2% above those of a method in VASP, whose static constant erred by about 25% against measured oxides. That one was 1.6 to 1.8 times too high for five of nine films with much La or Zr, and only 0.4 to 0.6 of the four highest measured constants, those of Nb₂O₅, SrTa₂O₆, LaLuO₃ and a bismuth borate.", "electronic_dielectric_constant": 2.45, "static_dielectric_constant": 5.58, "mean_born_charges_e": {"Al": 2.73, "Ge": 3.2, "O": -1.66, "Si": 3.22}}, "run_times": ["r²SCAN+rVV10 relaxation, perturbation theory with a field and Allen–Feldman sums in our DFT code (97 atoms): 387 s on 16 vCPUs (AMD EPYC)."]}